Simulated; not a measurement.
{"formula": "Ni2ZrTe3", "space_group": "C2/m", "property": "magnetic ground state among collinear orders", "method": {"name": "r²SCAN", "program": "dft", "known_error": "On metals of V to Ni other than oxides and halides in our tests, it told rightly whether a magnet has a net moment or is an antiferromagnet in 82 of 96, made strong magnets' net moments 14% too large on average, and gave moments to 13 of 22 that have no magnetic order. Its competing phases and elements may have used any of our builds. Put on one zero, their energies agreed within 0.13 meV per atom in nine of ten, but about one magnetic run in fifty ended in another state."}, "notes": ["The moments are spins alone, and a site's is that within a sphere whose radius is about 0.4 of its atom's shortest bond.", "A label such as Ni1 counts that element's sites, in the structure's order.", "The values with spin–orbit coupling rest on a further run, with no atom moved and the spins started along c. All the others leave it out.", "Plain r²SCAN's moments in the antiferromagnetic metals that we tested were about right where the measured ones are large, but 1 to 2 μB too high where those are about 2 μB or less. Plain r²SCAN also gives moments, small or large, to many metals that have no magnetic order."], "caution": "Some of these results are doubtful; see the notes after them.", "values": {"magnetic_order": "antiferromagnetic", "kind_of_order_is_decided_in_this_method": true, "net_moment_μB_per_formula_unit": 0.0, "site_moments_μB": {"Ni1": [0.56, -0.56], "Ni2": [0.46, -0.46], "Te1": [0.03, -0.03]}, "with_spin_orbit": {"sizes_of_spin_moments_μB": {"Ni": 0.51}}, "without_it_on_the_same_k_points": {"sizes_of_spin_moments_μB": {"Ni": {"from": 0.47, "to": 0.57}}}, "list_of_orders": [{"order": "the ground state's order (spins opposed in half of the Ni2–Ni2 pairs at 2.56 Å, all of the Ni1–Ni1 pairs at 3.89 Å, all of the Ni1–Ni2 pairs at 5.20 Å and none of the Ni1–Ni1 pairs at 6.03 Å)", "energy_meV_per_magnetic_atom": -7.0}, {"order": "spins opposed in half of the Ni2–Ni2 pairs at 2.56 Å, all of the Ni1–Ni1 pairs at 3.89 Å, none of the Ni1–Ni2 pairs at 5.20 Å and none of the Ni1–Ni1 pairs at 6.03 Å (0.4 μB on Ni)", "energy_meV_per_magnetic_atom": -6.4}, {"order": "spins opposed in half of the Ni2–Ni2 pairs at 2.56 Å, all of the Ni1–Ni1 pairs at 3.89 Å, none of the Ni1–Ni2 pairs at 5.20 Å and all of the Ni1–Ni1 pairs at 6.03 Å (0.4 μB on Ni)", "energy_meV_per_magnetic_atom": -5.4}, {"order": "parallel spins (0.3 μB on only half of the Ni)", "energy_meV_per_magnetic_atom": 0}]}, "structure": {"cell": {"a": 20.274, "b": 3.922, "c": 7.374, "beta": 100.88}, "sites": [["Ni", "4i", 0.0498, 0, 0.1375], ["Ni", "4i", 0.2806, 0, 0.5893], ["Zr", "4i", 0.351, 0, 0.9582], ["Te", "4i", 0.072, 0, 0.8119], ["Te", "4i", 0.2545, 0, 0.2327], ["Te", "4i", 0.4092, 0, 0.6445]], "relaxed_in": "r²SCAN", "starting_structure": "a calculated one from the Alexandria database"}, "ground_state": {"method": "r²SCAN", "program": "dft", "energy_above_hull_meV_per_atom": 56}, "notes_on_the_results": {"notes": ["By their coarse meshes of k-points, the list's energies can be several meV off.", "Another structure of this formula, one from OQMD in space group P2_1/m, lies 42 meV per atom below the crystal.", "Spins are opposed in half of the Ni2–Ni2 pairs at 2.55 Å and in none of the Ni1–Ni1 pairs at 2.58 Å. DFT often gives a metal weak moments that the real one lacks, so this one's may not be real.", "This is the lowest state found from 28 collinear starts. The list's distances and energies, per Ni, are from rougher runs with fewer k-points, on the structure relaxed from parallel spins. With the two compared states relaxed and with the full k-points, this state lies 13.6 meV per Ni below parallel spins. The list leaves out further states, from −5.3 up.", "In its magnetic order, a distortion strains the crystal by up to 0.4% and shifts atoms by up to 0.04 Å, which is averaged out in the structure that is given."]}}